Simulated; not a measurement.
{"series": "Selective deposition: TaCl₅ [tantalum pentachloride] on each surface", "what_changes": "the surface", "about": "These values are gathered from the members' own records, and the series may have further members that aren't given here. A pair of members is compared in the methods that have both. The methods disagree on it if two put it in opposite orders, each by more than any stated margin, and it's otherwise too close to tell if one is within that margin. Signs are counted likewise. A percentage is null where the mean size is within the margin. Agreement between methods doesn't show that they're right.", "quantities": [{"quantity": "the whole molecule's adsorption energy, in eV", "methods_and_checks": ["Plane-wave PAW DFT on slabs in the DFT code. Learned potentials proposed the structures, r²SCAN+rVV10 converged them, and any other method is a single point on those. Energies have no zero-point terms. The fastest of the searched reactions is taken for each member, by transition-state theory at 250 °C and 10 Pa, so its sort can change along the series. No rate can exceed the gas's collisions with a site. A star marks what is bound to the surface, and an amorphous face is one small patch, whose sites may not be typical. A product can fall back until its by-product leaves, or until a further step uses it up, which is assumed to take a second. An H atom that splits off an arriving molecule on a metal is assumed not to return. This method's transition states missed our check against measurements: r²SCAN+rVV10 put 18 of 19, mostly of small molecules on silicon and metals, lower against the gas than experiments do, and was off by 0.38 eV on average (76% of their mean size, or 3.7 decades in a rate at 250 °C), and rev-vdW-DF2 by 0.30 eV (59%). A second check judged r²SCAN+rVV10's mean errors by pass marks that we fixed beforehand. Its measurements are mostly of small molecules, and its desorptions mostly of weakly bound ones, near 200 K. The 55 free-energy barriers to desorption from metals were 22% off, mostly too high, which passes, but is no better than guessing one value for all (rev-vdW-DF2 was 30% off, mostly too low, and misses). Without Au and Ag r²SCAN+rVV10's error is 32%, which would miss. The 31 on bare oxides and graphite were 18% off, which passes (rev-vdW-DF2 was 29% off, and misses). The 20 prefactors of desorption were 1.5 decades off, mostly too high, which only just passes, but is no better than guessing one value for all. The 16 free-energy barriers to a first reaction on metals were 26% off, mostly too low, which misses (rev-vdW-DF2 was 26% off, mostly too low, and misses). The 14 free-energy barriers to a layer's decomposition on metals were 51% off, mostly too high, which misses, and is no better than guessing one value for all (rev-vdW-DF2 was 50% off, and misses). The worst was four times too high, in a perfect layer that left its fragments no free site, and 3 more layers gave no value. The 10 chances that a precursor reacts at a collision were 4.2 decades off, too high in 8, which misses, and is no better than guessing one value for all (rev-vdW-DF2 was 4.0 decades off, too high in 8, and misses). About half of those references are our estimates from the dose that saturates a face, whereas the calculation is for its best site. The 12 chances that H₂ or CH₄ reacts at a collision with a metal were 1.6 decades off, too high in 12, which passes (rev-vdW-DF2 was 1.0 decades off, too high in 10, and passes). The 43 full layers' densities were 27% off, which misses. On metals the outcome was right for 42 of 43 molecules that react on heating, and 18 of 27 that leave whole, which misses. Another 5 of its slowest cases hadn't ended. No rate was checked for a precursor of Mo, Ru or Hf, on a native oxide, or for any precursor on a layer. These are calculated steps on ideal slabs, and no forecast of whether or where a film grows, even where the methods agree. A rule that we built on such steps called 22 of 50 published cases of selective deposition rightly (44%), where always saying “no selectivity” gets 25."], "members": [{"member": "amorphous SiO₂ with 4.1 OH per nm²", "r²SCAN+rVV10": -1.22, "rev-vdW-DF2": -1.0, "optB88-vdW": -1.18, "HSE06-D3(BJ)": -1.23, "ωB97M-V": -1.25}, {"member": "amorphous Si₃N₄ with 4.3 NH₂ and 4.3 NH per nm²", "note": "One of the face's protons moved to, or well towards, another atom under the bound molecule. The binding includes that, and no barrier to it was searched for.", "r²SCAN+rVV10": -1.99, "rev-vdW-DF2": -1.79, "optB88-vdW": -1.99, "HSE06-D3(BJ)": -2.29, "ωB97M-V": -2.1}, {"member": "bare Cu(111)", "r²SCAN+rVV10": -1.61, "rev-vdW-DF2": -0.98, "optB88-vdW": -1.0}, {"member": "bare Mo(110)", "r²SCAN+rVV10": -4.76, "rev-vdW-DF2": -4.31, "optB88-vdW": -4.23}, {"member": "bare Ru(0001)", "r²SCAN+rVV10": -4.08, "rev-vdW-DF2": -3.48, "optB88-vdW": -3.35}, {"member": "bare W(110)", "r²SCAN+rVV10": -4.57, "rev-vdW-DF2": -4.07, "optB88-vdW": -3.92}, {"member": "methylated amorphous SiO₂ (a model of SiOCH), with 2.8 Si–CH₃ and 1.4 OH per nm²", "r²SCAN+rVV10": -0.98, "rev-vdW-DF2": -0.8, "optB88-vdW": -1.02, "HSE06-D3(BJ)": -1.08, "ωB97M-V": -1.06}], "agreement": {"margin": 0.03, "all methods": {"on_each_member's_sign": {"agree": 7, "disagree": 0}, "on_each_pair's_order": {"agree": 19, "disagree": 1, "too_close_to_tell": 1}}, "rev-vdW-DF2 against r²SCAN+rVV10": {"on_each_member's_sign": {"agree": 7, "disagree": 0}, "on_each_pair's_order": {"agree": 20, "disagree": 0, "too_close_to_tell": 1}, "mean_difference": 0.397, "mean_absolute_difference_as_percent_of_the_mean_size": 14.5, "mean_absolute_difference_in_changes_between_members_as_percent_of_their_mean_size": 11.8}, "optB88-vdW against r²SCAN+rVV10": {"on_each_member's_sign": {"agree": 7, "disagree": 0}, "on_each_pair's_order": {"agree": 19, "disagree": 1, "too_close_to_tell": 1}, "mean_difference": 0.36, "mean_absolute_difference_as_percent_of_the_mean_size": 13.5, "mean_absolute_difference_in_changes_between_members_as_percent_of_their_mean_size": 20.4}, "HSE06-D3(BJ) against r²SCAN+rVV10": {"on_each_member's_sign": {"agree": 3, "disagree": 0}, "on_each_pair's_order": {"agree": 3, "disagree": 0}, "mean_difference": -0.137, "mean_absolute_difference_as_percent_of_the_mean_size": 9.8, "mean_absolute_difference_in_changes_between_members_as_percent_of_their_mean_size": 28.7}, "ωB97M-V against r²SCAN+rVV10": {"on_each_member's_sign": {"agree": 3, "disagree": 0}, "on_each_pair's_order": {"agree": 3, "disagree": 0}, "mean_difference": -0.0733, "mean_absolute_difference_as_percent_of_the_mean_size": 5.3, "mean_absolute_difference_in_changes_between_members_as_percent_of_their_mean_size": 7.9}}}, {"quantity": "the energy of the fastest reaction's top, from the reactants, in eV", "methods_and_checks": ["Plane-wave PAW DFT on slabs in the DFT code. Learned potentials proposed the structures, r²SCAN+rVV10 converged them, and any other method is a single point on those. Energies have no zero-point terms. The fastest of the searched reactions is taken for each member, by transition-state theory at 250 °C and 10 Pa, so its sort can change along the series. No rate can exceed the gas's collisions with a site. A star marks what is bound to the surface, and an amorphous face is one small patch, whose sites may not be typical. A product can fall back until its by-product leaves, or until a further step uses it up, which is assumed to take a second. An H atom that splits off an arriving molecule on a metal is assumed not to return. This method's transition states missed our check against measurements: r²SCAN+rVV10 put 18 of 19, mostly of small molecules on silicon and metals, lower against the gas than experiments do, and was off by 0.38 eV on average (76% of their mean size, or 3.7 decades in a rate at 250 °C), and rev-vdW-DF2 by 0.30 eV (59%). A second check judged r²SCAN+rVV10's mean errors by pass marks that we fixed beforehand. Its measurements are mostly of small molecules, and its desorptions mostly of weakly bound ones, near 200 K. The 55 free-energy barriers to desorption from metals were 22% off, mostly too high, which passes, but is no better than guessing one value for all (rev-vdW-DF2 was 30% off, mostly too low, and misses). Without Au and Ag r²SCAN+rVV10's error is 32%, which would miss. The 31 on bare oxides and graphite were 18% off, which passes (rev-vdW-DF2 was 29% off, and misses). The 20 prefactors of desorption were 1.5 decades off, mostly too high, which only just passes, but is no better than guessing one value for all. The 16 free-energy barriers to a first reaction on metals were 26% off, mostly too low, which misses (rev-vdW-DF2 was 26% off, mostly too low, and misses). The 14 free-energy barriers to a layer's decomposition on metals were 51% off, mostly too high, which misses, and is no better than guessing one value for all (rev-vdW-DF2 was 50% off, and misses). The worst was four times too high, in a perfect layer that left its fragments no free site, and 3 more layers gave no value. The 10 chances that a precursor reacts at a collision were 4.2 decades off, too high in 8, which misses, and is no better than guessing one value for all (rev-vdW-DF2 was 4.0 decades off, too high in 8, and misses). About half of those references are our estimates from the dose that saturates a face, whereas the calculation is for its best site. The 12 chances that H₂ or CH₄ reacts at a collision with a metal were 1.6 decades off, too high in 12, which passes (rev-vdW-DF2 was 1.0 decades off, too high in 10, and passes). The 43 full layers' densities were 27% off, which misses. On metals the outcome was right for 42 of 43 molecules that react on heating, and 18 of 27 that leave whole, which misses. Another 5 of its slowest cases hadn't ended. No rate was checked for a precursor of Mo, Ru or Hf, on a native oxide, or for any precursor on a layer. These are calculated steps on ideal slabs, and no forecast of whether or where a film grows, even where the methods agree. A rule that we built on such steps called 22 of 50 published cases of selective deposition rightly (44%), where always saying “no selectivity” gets 25."], "members": [{"member": "amorphous SiO₂ with 4.1 OH per nm²", "note": "O–H* + TaCl₅ → O–TaCl₄* + HCl. Another proposed path, which might be lower, came to nothing in DFT. Its saddle is very loose, or another motion's.", "rev-vdW-DF2": -0.28, "optB88-vdW": -0.48, "HSE06-D3(BJ)": -0.45, "ωB97M-V": -0.5}, {"member": "amorphous Si₃N₄ with 4.3 NH₂ and 4.3 NH per nm²", "note": "N–H* + TaCl₅ → N–TaCl₄* + HCl. At its path's end the HCl has given its proton to another atom, so its desorption energy includes its forming again. In r²SCAN+rVV10 its products lie 0.34 eV above that top, which can matter more to its rate. One of the face's protons moved to, or well towards, another atom under the bound molecule. The binding includes that, and no barrier to it was searched for.", "r²SCAN+rVV10": -1.05, "rev-vdW-DF2": -0.9, "optB88-vdW": -1.03, "HSE06-D3(BJ)": -1.25, "ωB97M-V": -1.01}, {"member": "bare Cu(111)", "note": "TaCl₅ → TaCl₄* + Cl*.", "r²SCAN+rVV10": -1.41, "rev-vdW-DF2": -0.75, "optB88-vdW": -0.77}, {"member": "bare Mo(110)", "note": "TaCl₅ → TaCl₂* + Cl* + Cl* + Cl*, in which further bonds part too. A path with no barrier was found. Its path starts from a shallow minimum 0.32 eV above the bound molecule in r²SCAN+rVV10, so a molecule that has settled needs at least that much. In its product's settled form a further bond (Ta–Cl) is 37% longer than in the gas, and so has all but parted. Bonds other than its own changed too, and the energies include that."}, {"member": "bare Ru(0001)", "note": "TaCl₅ → TaCl₄* + Cl*.", "r²SCAN+rVV10": -3.95, "rev-vdW-DF2": -3.35, "optB88-vdW": -3.22}, {"member": "bare W(110)", "note": "TaCl₅ → TaCl₄* + Cl*. A path with no barrier was found."}, {"member": "methylated amorphous SiO₂ (a model of SiOCH), with 2.8 Si–CH₃ and 1.4 OH per nm²", "note": "O–H* + TaCl₅ → O–TaCl₄* + HCl.", "r²SCAN+rVV10": -0.34, "rev-vdW-DF2": -0.24, "optB88-vdW": -0.43, "HSE06-D3(BJ)": -0.43, "ωB97M-V": -0.3}]}, {"quantity": "the fastest reaction's barrier from the bound molecule, in eV", "methods_and_checks": ["Plane-wave PAW DFT on slabs in the DFT code. Learned potentials proposed the structures, r²SCAN+rVV10 converged them, and any other method is a single point on those. Energies have no zero-point terms. The fastest of the searched reactions is taken for each member, by transition-state theory at 250 °C and 10 Pa, so its sort can change along the series. No rate can exceed the gas's collisions with a site. A star marks what is bound to the surface, and an amorphous face is one small patch, whose sites may not be typical. A product can fall back until its by-product leaves, or until a further step uses it up, which is assumed to take a second. An H atom that splits off an arriving molecule on a metal is assumed not to return. This method's transition states missed our check against measurements: r²SCAN+rVV10 put 18 of 19, mostly of small molecules on silicon and metals, lower against the gas than experiments do, and was off by 0.38 eV on average (76% of their mean size, or 3.7 decades in a rate at 250 °C), and rev-vdW-DF2 by 0.30 eV (59%). A second check judged r²SCAN+rVV10's mean errors by pass marks that we fixed beforehand. Its measurements are mostly of small molecules, and its desorptions mostly of weakly bound ones, near 200 K. The 55 free-energy barriers to desorption from metals were 22% off, mostly too high, which passes, but is no better than guessing one value for all (rev-vdW-DF2 was 30% off, mostly too low, and misses). Without Au and Ag r²SCAN+rVV10's error is 32%, which would miss. The 31 on bare oxides and graphite were 18% off, which passes (rev-vdW-DF2 was 29% off, and misses). The 20 prefactors of desorption were 1.5 decades off, mostly too high, which only just passes, but is no better than guessing one value for all. The 16 free-energy barriers to a first reaction on metals were 26% off, mostly too low, which misses (rev-vdW-DF2 was 26% off, mostly too low, and misses). The 14 free-energy barriers to a layer's decomposition on metals were 51% off, mostly too high, which misses, and is no better than guessing one value for all (rev-vdW-DF2 was 50% off, and misses). The worst was four times too high, in a perfect layer that left its fragments no free site, and 3 more layers gave no value. The 10 chances that a precursor reacts at a collision were 4.2 decades off, too high in 8, which misses, and is no better than guessing one value for all (rev-vdW-DF2 was 4.0 decades off, too high in 8, and misses). About half of those references are our estimates from the dose that saturates a face, whereas the calculation is for its best site. The 12 chances that H₂ or CH₄ reacts at a collision with a metal were 1.6 decades off, too high in 12, which passes (rev-vdW-DF2 was 1.0 decades off, too high in 10, and passes). The 43 full layers' densities were 27% off, which misses. On metals the outcome was right for 42 of 43 molecules that react on heating, and 18 of 27 that leave whole, which misses. Another 5 of its slowest cases hadn't ended. No rate was checked for a precursor of Mo, Ru or Hf, on a native oxide, or for any precursor on a layer. These are calculated steps on ideal slabs, and no forecast of whether or where a film grows, even where the methods agree. A rule that we built on such steps called 22 of 50 published cases of selective deposition rightly (44%), where always saying “no selectivity” gets 25."], "members": [{"member": "amorphous SiO₂ with 4.1 OH per nm²", "note": "O–H* + TaCl₅ → O–TaCl₄* + HCl. Another proposed path, which might be lower, came to nothing in DFT. Its saddle is very loose, or another motion's.", "r²SCAN+rVV10": 0.8, "rev-vdW-DF2": 0.72, "optB88-vdW": 0.7, "HSE06-D3(BJ)": 0.78, "ωB97M-V": 0.75}, {"member": "amorphous Si₃N₄ with 4.3 NH₂ and 4.3 NH per nm²", "note": "N–H* + TaCl₅ → N–TaCl₄* + HCl. At its path's end the HCl has given its proton to another atom, so its desorption energy includes its forming again. In r²SCAN+rVV10 its products lie 0.34 eV above that top, which can matter more to its rate. One of the face's protons moved to, or well towards, another atom under the bound molecule. The binding includes that, and no barrier to it was searched for.", "r²SCAN+rVV10": 0.95, "rev-vdW-DF2": 0.89, "optB88-vdW": 0.97, "HSE06-D3(BJ)": 1.04, "ωB97M-V": 1.08}, {"member": "bare Cu(111)", "note": "TaCl₅ → TaCl₄* + Cl*.", "r²SCAN+rVV10": 0.2, "rev-vdW-DF2": 0.23, "optB88-vdW": 0.23}, {"member": "bare Ru(0001)", "note": "TaCl₅ → TaCl₄* + Cl*.", "r²SCAN+rVV10": 0.14, "rev-vdW-DF2": 0.13, "optB88-vdW": 0.13}, {"member": "methylated amorphous SiO₂ (a model of SiOCH), with 2.8 Si–CH₃ and 1.4 OH per nm²", "note": "O–H* + TaCl₅ → O–TaCl₄* + HCl.", "r²SCAN+rVV10": 0.64, "rev-vdW-DF2": 0.57, "optB88-vdW": 0.59, "HSE06-D3(BJ)": 0.65, "ωB97M-V": 0.76}], "agreement": {"margin": 0.03, "all methods": {"on_each_member's_sign": {"agree": 5, "disagree": 0}, "on_each_pair's_order": {"agree": 9, "disagree": 0, "too_close_to_tell": 1}}, "rev-vdW-DF2 against r²SCAN+rVV10": {"on_each_member's_sign": {"agree": 5, "disagree": 0}, "on_each_pair's_order": {"agree": 10, "disagree": 0}, "mean_difference": -0.038, "mean_absolute_difference_as_percent_of_the_mean_size": 9.2, "mean_absolute_difference_in_changes_between_members_as_percent_of_their_mean_size": 12.6}, "optB88-vdW against r²SCAN+rVV10": {"on_each_member's_sign": {"agree": 5, "disagree": 0}, "on_each_pair's_order": {"agree": 10, "disagree": 0}, "mean_difference": -0.022, "mean_absolute_difference_as_percent_of_the_mean_size": 7.7, "mean_absolute_difference_in_changes_between_members_as_percent_of_their_mean_size": 14.9}, "HSE06-D3(BJ) against r²SCAN+rVV10": {"on_each_member's_sign": {"agree": 3, "disagree": 0}, "on_each_pair's_order": {"agree": 3, "disagree": 0}, "mean_difference": 0.0267, "mean_absolute_difference_as_percent_of_the_mean_size": 5.0, "mean_absolute_difference_in_changes_between_members_as_percent_of_their_mean_size": 35.5}, "ωB97M-V against r²SCAN+rVV10": {"on_each_member's_sign": {"agree": 3, "disagree": 0}, "on_each_pair's_order": {"agree": 2, "disagree": 0, "too_close_to_tell": 1}, "mean_difference": 0.0667, "mean_absolute_difference_as_percent_of_the_mean_size": 12.6, "mean_absolute_difference_in_changes_between_members_as_percent_of_their_mean_size": 58.1}}}, {"quantity": "the fastest reaction's effective free-energy barrier G at 250 °C and 10 Pa, in eV, such that its rate for a site is (kT/h) exp(−G/kT)", "methods_and_checks": ["Plane-wave PAW DFT on slabs in the DFT code. Learned potentials proposed the structures, r²SCAN+rVV10 converged them, and any other method is a single point on those. Energies have no zero-point terms. The fastest of the searched reactions is taken for each member, by transition-state theory at 250 °C and 10 Pa, so its sort can change along the series. No rate can exceed the gas's collisions with a site. A star marks what is bound to the surface, and an amorphous face is one small patch, whose sites may not be typical. A product can fall back until its by-product leaves, or until a further step uses it up, which is assumed to take a second. An H atom that splits off an arriving molecule on a metal is assumed not to return. This method's transition states missed our check against measurements: r²SCAN+rVV10 put 18 of 19, mostly of small molecules on silicon and metals, lower against the gas than experiments do, and was off by 0.38 eV on average (76% of their mean size, or 3.7 decades in a rate at 250 °C), and rev-vdW-DF2 by 0.30 eV (59%). A second check judged r²SCAN+rVV10's mean errors by pass marks that we fixed beforehand. Its measurements are mostly of small molecules, and its desorptions mostly of weakly bound ones, near 200 K. The 55 free-energy barriers to desorption from metals were 22% off, mostly too high, which passes, but is no better than guessing one value for all (rev-vdW-DF2 was 30% off, mostly too low, and misses). Without Au and Ag r²SCAN+rVV10's error is 32%, which would miss. The 31 on bare oxides and graphite were 18% off, which passes (rev-vdW-DF2 was 29% off, and misses). The 20 prefactors of desorption were 1.5 decades off, mostly too high, which only just passes, but is no better than guessing one value for all. The 16 free-energy barriers to a first reaction on metals were 26% off, mostly too low, which misses (rev-vdW-DF2 was 26% off, mostly too low, and misses). The 14 free-energy barriers to a layer's decomposition on metals were 51% off, mostly too high, which misses, and is no better than guessing one value for all (rev-vdW-DF2 was 50% off, and misses). The worst was four times too high, in a perfect layer that left its fragments no free site, and 3 more layers gave no value. The 10 chances that a precursor reacts at a collision were 4.2 decades off, too high in 8, which misses, and is no better than guessing one value for all (rev-vdW-DF2 was 4.0 decades off, too high in 8, and misses). About half of those references are our estimates from the dose that saturates a face, whereas the calculation is for its best site. The 12 chances that H₂ or CH₄ reacts at a collision with a metal were 1.6 decades off, too high in 12, which passes (rev-vdW-DF2 was 1.0 decades off, too high in 10, and passes). The 43 full layers' densities were 27% off, which misses. On metals the outcome was right for 42 of 43 molecules that react on heating, and 18 of 27 that leave whole, which misses. Another 5 of its slowest cases hadn't ended. No rate was checked for a precursor of Mo, Ru or Hf, on a native oxide, or for any precursor on a layer. These are calculated steps on ideal slabs, and no forecast of whether or where a film grows, even where the methods agree. A rule that we built on such steps called 22 of 50 published cases of selective deposition rightly (44%), where always saying “no selectivity” gets 25."], "members": [{"member": "amorphous SiO₂ with 4.1 OH per nm²", "note": "O–H* + TaCl₅ → O–TaCl₄* + HCl. Another proposed path, which might be lower, came to nothing in DFT. Its saddle is very loose, or another motion's. In r²SCAN+rVV10 that rate is 10^4.0 s⁻¹.", "r²SCAN+rVV10": 0.93, "rev-vdW-DF2": 0.97, "optB88-vdW": 0.93, "HSE06-D3(BJ)": 0.93, "ωB97M-V": 0.93}, {"member": "amorphous Si₃N₄ with 4.3 NH₂ and 4.3 NH per nm²", "note": "N–H* + TaCl₅ → N–TaCl₄* + HCl. At its path's end the HCl has given its proton to another atom, so its desorption energy includes its forming again. In r²SCAN+rVV10 its products lie 0.34 eV above that top, which can matter more to its rate. In r²SCAN+rVV10 that rate is 10^3.9 s⁻¹. One of the face's protons moved to, or well towards, another atom under the bound molecule. The binding includes that, and no barrier to it was searched for.", "r²SCAN+rVV10": 0.95, "rev-vdW-DF2": 0.94, "optB88-vdW": 0.96, "HSE06-D3(BJ)": 1.01, "ωB97M-V": 1.05}, {"member": "bare Cu(111)", "note": "TaCl₅ → TaCl₄* + Cl*. In r²SCAN+rVV10 that rate is 10^3.8 s⁻¹.", "r²SCAN+rVV10": 0.96, "rev-vdW-DF2": 1.46, "optB88-vdW": 1.43}, {"member": "bare Mo(110)", "note": "TaCl₅ → TaCl₂* + Cl* + Cl* + Cl*, in which further bonds part too. A path with no barrier was found. Its path starts from a shallow minimum 0.32 eV above the bound molecule in r²SCAN+rVV10, so a molecule that has settled needs at least that much. In its product's settled form a further bond (Ta–Cl) is 37% longer than in the gas, and so has all but parted. Bonds other than its own changed too, and the energies include that. In r²SCAN+rVV10 that rate is 10^4.1 s⁻¹. Even unreacted, the molecule stays bound for over a second.", "r²SCAN+rVV10": 0.93, "rev-vdW-DF2": 0.93, "optB88-vdW": 0.93}, {"member": "bare Ru(0001)", "note": "TaCl₅ → TaCl₄* + Cl*. In r²SCAN+rVV10 that rate is 10^4.1 s⁻¹. Even unreacted, the molecule stays bound for over a second.", "r²SCAN+rVV10": 0.93, "rev-vdW-DF2": 0.93, "optB88-vdW": 0.93}, {"member": "bare W(110)", "note": "TaCl₅ → TaCl₄* + Cl*. A path with no barrier was found. In r²SCAN+rVV10 that rate is 10^4.1 s⁻¹. Even unreacted, the molecule stays bound for over a second.", "r²SCAN+rVV10": 0.93, "rev-vdW-DF2": 0.93, "optB88-vdW": 0.93}, {"member": "methylated amorphous SiO₂ (a model of SiOCH), with 2.8 Si–CH₃ and 1.4 OH per nm²", "note": "O–H* + TaCl₅ → O–TaCl₄* + HCl. In r²SCAN+rVV10 that rate is 10^2.8 s⁻¹.", "r²SCAN+rVV10": 1.06, "rev-vdW-DF2": 1.17, "optB88-vdW": 0.99, "HSE06-D3(BJ)": 0.99, "ωB97M-V": 1.1}], "agreement": {"margin": 0.05, "all methods": {"on_each_member's_sign": {"agree": 7, "disagree": 0}, "on_each_pair's_order": {"agree": 4, "disagree": 1, "too_close_to_tell": 16}}, "rev-vdW-DF2 against r²SCAN+rVV10": {"on_each_member's_sign": {"agree": 7, "disagree": 0}, "on_each_pair's_order": {"agree": 5, "disagree": 1, "too_close_to_tell": 15}, "mean_difference": 0.0914, "mean_absolute_difference_as_percent_of_the_mean_size": 9.9, "mean_absolute_difference_in_changes_between_members_as_percent_of_their_mean_size": null}, "optB88-vdW against r²SCAN+rVV10": {"on_each_member's_sign": {"agree": 7, "disagree": 0}, "on_each_pair's_order": {"agree": 4, "disagree": 1, "too_close_to_tell": 16}, "mean_difference": 0.0586, "mean_absolute_difference_as_percent_of_the_mean_size": 8.2, "mean_absolute_difference_in_changes_between_members_as_percent_of_their_mean_size": null}, "HSE06-D3(BJ) against r²SCAN+rVV10": {"on_each_member's_sign": {"agree": 3, "disagree": 0}, "on_each_pair's_order": {"agree": 1, "disagree": 0, "too_close_to_tell": 2}, "mean_difference": -0.00333, "mean_absolute_difference_as_percent_of_the_mean_size": 4.4, "mean_absolute_difference_in_changes_between_members_as_percent_of_their_mean_size": 100.0}, "ωB97M-V against r²SCAN+rVV10": {"on_each_member's_sign": {"agree": 3, "disagree": 0}, "on_each_pair's_order": {"agree": 1, "disagree": 0, "too_close_to_tell": 2}, "mean_difference": 0.0467, "mean_absolute_difference_as_percent_of_the_mean_size": 4.8, "mean_absolute_difference_in_changes_between_members_as_percent_of_their_mean_size": 76.9}}}]}